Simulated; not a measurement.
{"material": "amorphous As₄₄Se₅₆", "nominal_atomic_percent": {"As": 44.0, "Se": 56.0}, "how_its_cells_were_made": "A learned potential (a NEP) cooled 6 melts of about 100 atoms (starting temperature 1200 K) at 0.7 K/ps, under 0.3 GPa, and another, PET-MAD, annealed them. VASP, in r²SCAN+rVV10 without spin, then relaxed each glass's atoms and volume at 0 K. The melts were cooled under a load, which was chosen to bring six trial glasses near their measured densities. So fast a quench leaves more disorder than a real glass has, and the composition may really crystallise or unmix.", "cell": "Number 5 of 6. One cell's values scatter about the glass's.", "atoms_in_the_cell": {"As": 44, "Se": 56}, "structure": {"method": "A learned potential's quench, last relaxed in r²SCAN+rVV10 by our DFT code.", "cubic_cell_side_angstrom": 14.208, "positions_angstrom": {"As": [[13.05, 13.16, 13.91], [13.88, 9.57, 1.55], [3.26, 8.36, 5.93], [3.99, 10.83, 3.74], [7.86, 10.79, 11.19], [7.85, 2.75, 9.42], [12.4, 11.83, 3.92], [7.0, 10.18, 0.39], [1.06, 12.81, 2.94], [1.47, 13.83, 6.9], [9.55, 8.22, 9.8], [0.05, 2.78, 9.6], [5.84, 13.38, 12.72], [12.81, 9.82, 8.46], [6.21, 14.01, 9.37], [9.04, 6.13, 13.99], [2.72, 7.81, 2.95], [10.62, 4.66, 4.3], [2.4, 6.16, 8.83], [2.1, 8.55, 8.07], [14.15, 6.43, 1.03], [12.45, 0.11, 8.55], [9.55, 7.33, 6.1], [14.07, 12.09, 11.05], [5.75, 8.06, 14.03], [9.4, 12.01, 5.77], [4.26, 2.94, 8.61], [10.91, 3.9, 10.31], [12.83, 3.29, 2.09], [3.1, 5.25, 11.58], [12.37, 0.86, 2.34], [6.74, 1.58, 6.17], [8.27, 7.83, 2.67], [5.95, 12.24, 4.59], [11.1, 2.79, 13.71], [4.0, 3.38, 0.68], [4.9, 1.12, 2.8], [13.8, 6.22, 11.09], [11.22, 1.03, 4.59], [4.24, 6.04, 5.85], [6.96, 6.34, 1.16], [1.26, 1.08, 0.65], [4.81, 8.27, 10.47], [4.33, 11.03, 8.23]], "Se": [[6.59, 13.66, 2.74], [9.77, 10.64, 9.68], [2.3, 7.08, 0.71], [10.63, 5.2, 6.63], [9.85, 13.39, 3.84], [10.66, 1.82, 11.54], [2.4, 2.18, 9.97], [0.48, 10.84, 4.21], [4.94, 8.88, 2.69], [11.64, 7.7, 8.72], [8.05, 7.67, 7.95], [13.13, 8.13, 13.87], [13.66, 7.66, 3.08], [8.0, 13.22, 11.58], [3.1, 1.68, 13.44], [11.66, 5.48, 11.98], [5.41, 2.74, 4.62], [14.11, 9.75, 10.49], [8.65, 4.76, 10.43], [4.88, 4.89, 13.29], [2.25, 5.02, 6.73], [10.3, 7.14, 1.58], [11.8, 10.74, 1.82], [1.45, 0.36, 4.6], [8.99, 10.13, 13.21], [2.87, 7.67, 11.77], [10.31, 0.07, 7.73], [11.18, 10.37, 5.42], [13.79, 5.04, 8.95], [2.92, 11.93, 6.44], [7.15, 3.66, 7.29], [1.02, 3.2, 1.85], [0.01, 8.51, 6.94], [7.82, 10.78, 4.28], [5.69, 2.75, 10.56], [0.9, 4.73, 12.52], [10.58, 0.71, 0.69], [4.35, 13.41, 10.76], [7.84, 6.39, 4.63], [13.58, 12.67, 7.08], [4.71, 0.75, 7.52], [3.56, 5.65, 3.54], [11.84, 12.4, 11.98], [5.27, 9.48, 6.63], [0.81, 11.78, 13.24], [4.86, 6.41, 8.91], [3.17, 12.2, 1.96], [13.52, 2.09, 7.45], [9.41, 2.53, 4.13], [13.89, 1.13, 13.07], [5.29, 11.06, 13.1], [6.58, 11.97, 8.15], [6.67, 7.51, 11.83], [6.12, 2.36, 1.16], [12.91, 3.88, 4.42], [9.01, 3.77, 0.28]]}}, "density": {"method": "The volume that VASP's r²SCAN+rVV10 gave after the learned potential's quench.", "known_error": "It was about 4% under the measured density in 32 chalcogenide glasses and films.", "g_per_cm3": 4.47}, "thermal_conductivity": {"method": "Calculated by the harmonic theory of Allen and Feldman, in r²SCAN+rVV10 without spin, by our plane-wave PAW DFT code. That relaxed the cell's atoms again at its volume, to 0.003 eV/Å, and found its force constants by perturbation theory, at 300 eV and Γ. They were interpolated to 4×4×4 wavevectors, with the long-ranged forces of the Born charges. A mode's diffusivity sums its couplings to the others by the heat flux, and we gave that sum's delta function a Gaussian's standard deviation of 0.39 meV, which is four spacings of the lower half of the modes. The modes have Bose–Einstein statistics, and the structure is frozen at every temperature. Anharmonicity, the long free paths of sound waves, any electrons' heat and a film's interfaces are left out.", "known_error": "It usually reads low, and it failed its check on changes. For about 35 chalcogenide glasses and films at room temperature, it gave a median of about 0.75 of the measured value, and 0.6 to 1.15 for eight in ten. Most bulk selenides read about 0.7, as did Ge₂Sb₂Te₅, the best-measured film, while one laboratory's films and two Te-rich glasses mostly read high. It followed the changes among bulk Ge–Ga–Se glasses, but among like tellurides it did worse than assuming none. Other temperatures are unchecked, and many such glasses soften or crystallise below 600 K.", "at_300_k_w_per_m_k": 0.165, "along_x_y_and_z_at_300_k_w_per_m_k": [0.167, 0.159, 0.168], "by_temperature_w_per_m_k": {"100 K": 0.145, "150 K": 0.156, "200 K": 0.161, "250 K": 0.163, "300 K": 0.165, "400 K": 0.166, "500 K": 0.167, "600 K": 0.167}}, "dielectric_response": {"method": "Perturbation theory in r²SCAN+rVV10 by our DFT code, on one shifted k-point, with the ions' part from the harmonic modes at Γ. One soft mode can dominate that part in a cell.", "known_error": "These weren't checked against measurements, and defect levels in a quenched cell's gap can inflate them. In 99 chalcogenide cells the electronic constant was a median 6% above that of a method in VASP, and the static one 9%.", "electronic_dielectric_constant": 8.72, "static_dielectric_constant": 12.8, "mean_born_charges_e": {"As": 1.67, "Se": -1.31}}, "run_times": ["r²SCAN+rVV10 relaxation, perturbation theory with a field and Allen–Feldman sums in our DFT code (100 atoms): 947 s on 16 vCPUs (AMD EPYC)."]}